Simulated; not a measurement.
{"title": "On LaCl₃(10-10), one La atom takes 1 en", "sort": "ligand addition", "process": "A model of a step in thermal atomic layer etching. Materials and reagents are varied systematically, so this pair needn't be a known or workable etch.", "surface": "LaCl₃(10-10). The reacting atom is one of the top La atoms, chosen for its low coordination. It starts with 8 Cl as neighbours, of which no Cl is terminal.", "notation": "Each energy is that of its equation's right side less the left, so it's negative where energy is released. What isn't in square brackets is a gas. en is ethylenediamine.", "series": [{"series": "On chlorides, heavier halides and chlorinated surfaces, a metal atom takes 1 en", "what_changes": "the surface", "here": "LaCl₃(10-10)"}, {"series": "On LaCl₃(10-10), one La atom takes 1 of a neutral base", "what_changes": "the ligand", "here": "en"}], "method": {"slab": "The slab was cut from the crystal, at r²SCAN+rVV10's lattice, as a stoichiometric and nonpolar one whose ending the learned potential PET-MAD chose. Both its sides were relaxed in r²SCAN+rVV10 before its lowest atoms were held. For this record DFT relaxed all but the 24 held atoms of the slab's 96 (La₂₄Cl₇₂), in a periodic cell of 14.92 by 15.09 Å at 60° (1.96 nm²) that is 32.5 Å high.", "dft": "Plane-wave PAW DFT in our DFT code, with a cutoff of 570 eV (around which the plane waves fade out), the Γ point alone, Gaussian smearing of 0.02 eV and a dipole correction. Each gas is one molecule in a box, at the same cutoff. Structures were converged on r²SCAN+rVV10's own forces, to 0.03 eV/Å unless a doubt says otherwise, by our optimiser, in which a learned potential only chooses the next point. Each energy is then a single point with a search for lower electronic states, magnetic ones included. The values in HSE06-D3(BJ), rev-vdW-DF2, RPBE and ωB97M-V are such single points on r²SCAN+rVV10's structures, and not those methods' own minima or saddles. RPBE has no dispersion term, so can put a state that dispersion binds, as it does a large adsorbed molecule, far too high.", "search": "Each changed surface was searched with the potential PET-MAD-S 1.6, learned from r²SCAN without spin, with D3(BJ) added, in 144 to 480 relaxations from random starts, short hot dynamics, ligands placed anew and hops of anions. Only forms in which every ligand is whole and bonded to the reacting atom, and no other metal atom has moved by over 1.6 Å, were counted. Those counts include a deeper search, from new starts and with more moves of anions, for the surface without its La atom and 3 Cl. The vacancy was also searched without the limit on moves, which gained 0.1 eV at most. Molecules' shapes and spins were searched with the learned potential OrbMol-v2. DFT relaxed the lowest one or few of each, and its own lowest is given. A lower form may exist.", "crystal": "The bulk crystal is LaCl₃ in the space group P6_3/m, relaxed in r²SCAN+rVV10, with a 4×4×5 mesh of k-points."}, "known_errors": ["This sort of step hasn't been checked against measurements on surfaces.", "A search with twice the effort and another seed led DFT to a form of one of the changed surfaces over 0.1 eV lower in 11 of 46 repeated cases (by up to 1.33 eV). Those repeats were made without any deeper search. On halides, slabs with 1.5 to 2.1 times the atoms changed 12 cases' energies by 0.076 eV on average (2.1% of their mean size), and by at most 0.22. VASP, on the same structures and where it found the same total moments, changed 26 cases' energies by 0.035 eV on average (1.3% of their mean size), and by at most 0.18. A finer k-mesh changed 24 cases' energies by 0.007 eV on average (0.2% of their mean size), and by at most 0.08.", "With two or more ligands on the atom, one search alone can miss a far lower form. ", "Molecules and crystals passed our check of the changes between like cases, against measured or tabulated enthalpies, which include the vibrations that these energies lack. r²SCAN+rVV10's mean errors, with their shares of the enthalpies' mean size, were 0.17 eV (5%) for 19 sublimations of halides, 0.10 eV (9%) for 13 gaseous dimers and adducts, 0.31 eV (33%) for 9 gas reactions that each exchange two to four F for Cl (half of it from InF₃ alone) and 0.33 eV (35%) for 4 reactions that form gaseous acetylacetonates. In the first two groups its values mostly lie above the enthalpies. On r²SCAN+rVV10's structures the four shares were 4, 8, 50 and 52% in HSE06-D3(BJ); 11, 10, 39 and 46% in rev-vdW-DF2; 43, 42, 41 and 53% in RPBE; 4, 5, 35 and 24% in ωB97M-V.", "Energies are electronic ones, extrapolated to no smearing, with no zero-point, thermal or entropy terms and no spin–orbit coupling. They hold for this slab and coverage, and the slab's size wasn't varied for this case.", "These are differences between minima. No barrier was calculated, nor any decomposition of the ligands, and each gas is the one written molecule, though some would condense or form larger ones."], "values": [{"quantity": "energy to take up the last ligand", "definition": "[the starting surface] + en → [the surface with 1 en on its La atom]", "eV": {"r²SCAN+rVV10": -1.93, "HSE06-D3(BJ)": -1.97, "rev-vdW-DF2": -1.81, "RPBE": -0.95, "ωB97M-V": -1.94}, "agreement": "The 4 methods with dispersion agree on the sign, and span 0.16 eV, or 8% of r²SCAN+rVV10's value. RPBE, without dispersion, has the same sign as r²SCAN+rVV10."}, {"quantity": "energy for the atom to leave with its ligands", "definition": "[the surface with 1 en on its La atom] → [the surface without its La atom and 3 Cl] + LaCl₃(en)", "eV": {"r²SCAN+rVV10": 4.74, "HSE06-D3(BJ)": 4.96, "rev-vdW-DF2": 4.32, "RPBE": 1.65, "ωB97M-V": 5.18}, "agreement": "The 4 methods with dispersion agree on the sign, and span 0.86 eV, or 18% of r²SCAN+rVV10's value. RPBE, without dispersion, has the same sign as r²SCAN+rVV10."}, {"quantity": "energy for the atom to leave as its plain halide", "definition": "[the starting surface] → [the surface without its La atom and 3 Cl] + LaCl₃", "eV": {"r²SCAN+rVV10": 4.93, "HSE06-D3(BJ)": 5.1, "rev-vdW-DF2": 4.51, "RPBE": 2.21, "ωB97M-V": 5.44}, "agreement": "The 4 methods with dispersion agree on the sign, and span 0.93 eV, or 19% of r²SCAN+rVV10's value. RPBE, without dispersion, has the same sign as r²SCAN+rVV10."}, {"quantity": "energy of the whole removal from this site", "definition": "[the starting surface] + en → [the surface without its La atom and 3 Cl] + LaCl₃(en)", "eV": {"r²SCAN+rVV10": 2.81, "HSE06-D3(BJ)": 2.98, "rev-vdW-DF2": 2.51, "RPBE": 0.7, "ωB97M-V": 3.25}, "agreement": "The 4 methods with dispersion agree on the sign, and span 0.74 eV, or 26% of r²SCAN+rVV10's value. RPBE, without dispersion, has the same sign as r²SCAN+rVV10."}, {"quantity": "energy of the whole removal from the bulk crystal", "definition": "[one La atom's share of the bulk crystal] + en → LaCl₃(en)", "eV": {"r²SCAN+rVV10": 1.37, "HSE06-D3(BJ)": 1.54, "rev-vdW-DF2": 1.19, "RPBE": -0.01, "ωB97M-V": 1.6}, "agreement": "The 4 methods with dispersion agree on the sign, and span 0.41 eV, or 30% of r²SCAN+rVV10's value."}], "notes": ["With 1 en, 1 of the surface's own Cl has gone to a new site, and that state's energy includes this, on which the methods can differ much."], "states": {"about": "All of these are r²SCAN+rVV10's, unless a key names another method. An atom's number is its place in the cell, and a bonded neighbour is any atom within about 1.3 times the sum of the covalent radii. A slab's gap and edges are those of the whole thin slab at its k-points, surface states and underside included, so they aren't the material's own. Where a molecule has no bound empty level, its LUMO is a state of its box. The dipole is the whole cell's, and is positive where its positive end is on top. Numbers differ from state to state. Positions are those of the reacting atom, its ligands and their bonded neighbours, or of the atoms around a vacancy, with the vacuum along +z.", "each": [{"state": "the starting surface", "formula": "La₂₄Cl₇₂", "bonded_neighbours_Å": {"La22": "8 Cl at 2.87 to 3.00"}, "bonds_that_tie_it_to_the_surface_Å": {"La22": [2.87, 2.87, 2.89, 2.93, 2.95, 2.95, 3.0, 3.0]}, "bader_charges_e": {"La22": 2.14}, "gap_eV": {"r²SCAN+rVV10": 4.34, "HSE06-D3(BJ)": 5.71}, "band_edges_from_the_vacuum_eV": {"r²SCAN+rVV10": {"highest_filled": -8.01, "lowest_empty": -3.68}, "HSE06-D3(BJ)": {"highest_filled": -8.57, "lowest_empty": -2.87}}, "dipole_e_Å": -0.01, "positions_Å": "La22 11.19 1.09 16.20; Cl56 10.42 -1.09 14.37; Cl57 13.23 -1.09 16.48; Cl65 12.98 1.09 13.88; Cl75 10.42 3.28 14.37; Cl76 13.23 3.28 16.48; Cl77 8.31 1.09 15.90; Cl85 10.32 -1.09 17.85; Cl89 10.31 3.28 17.85"}, {"state": "the surface with 1 en on its La atom", "formula": "La₂₄C₂H₈N₂Cl₇₂", "other_starts_relaxed_by_dft_lie_higher_by_eV": [0.11, 0.11, 0.4], "bonded_neighbours_Å": {"La22": "N100 2.62, N97 2.63, Cl76 2.95, Cl89 2.95, Cl75 2.97, Cl65 2.99, Cl77 2.99, Cl56 3.01, Cl57 3.05"}, "bonds_that_tie_it_to_the_surface_Å": {"La22": [2.95, 2.95, 2.97, 2.99, 2.99, 3.01, 3.05]}, "ligands'_bonds_to_metal_atoms_Å": ["en: N97–La22 2.63, N100–La22 2.62"], "rise_from_its_starting_place_Å": 0.19, "bader_charges_e": {"La22": 2.14, "N97": -1.11, "N100": -1.14, "sum over the ligands": 0.15}, "gap_eV": {"r²SCAN+rVV10": 4.08, "HSE06-D3(BJ)": 5.45}, "band_edges_from_the_vacuum_eV": {"r²SCAN+rVV10": {"highest_filled": -7.28, "lowest_empty": -3.2}, "HSE06-D3(BJ)": {"highest_filled": -7.85, "lowest_empty": -2.4}}, "dipole_e_Å": 0.51, "positions_Å": "La22 11.26 1.29 16.39; Cl56 10.35 -1.09 14.78; Cl57 13.09 -1.15 16.57; Cl65 12.93 1.10 13.92; Cl75 10.42 3.33 14.41; Cl76 13.23 3.48 16.41; Cl77 8.31 1.17 15.98; Cl89 10.33 3.62 17.94; N97 12.77 1.34 18.55; C98 12.28 0.48 19.64; C99 10.80 0.73 19.84; N100 10.07 0.49 18.58; H101 12.79 2.31 18.85; H102 13.72 1.09 18.30; H103 12.44 -0.56 19.35; H104 12.82 0.65 20.58; H105 10.63 1.78 20.13; H106 10.42 0.10 20.65; H107 9.92 -0.52 18.50; H108 9.16 0.92 18.61"}, {"state": "en", "formula": "C₂H₈N₂", "other_starts_relaxed_by_dft_lie_higher_by_eV": [0.15], "bader_charges_e": {"N4": -1.04}}, {"state": "the surface without its La atom and 3 Cl", "formula": "La₂₃Cl₆₉", "other_starts_relaxed_by_dft_lie_higher_by_eV": [0.01, 0.19, 0.56], "bonded_neighbours_Å": {"Cl55": "La13 2.77, La14 2.88", "Cl73": "La21 2.77, La20 2.88", "Cl63": "La17 2.80, La16 2.80", "Cl85": "La20 2.76, La16 2.98", "Cl81": "La14 2.76, La17 2.98", "La14": "Cl81 2.76, Cl54 2.85, Cl55 2.88, Cl59 2.89, Cl82 2.90, Cl56 2.90, Cl76 2.94", "La20": "Cl85 2.76, Cl61 2.85, Cl73 2.88, Cl84 2.89, Cl68 2.89, Cl70 2.90, Cl69 2.93", "La16": "9 Cl at 2.80 to 3.09"}, "gap_eV": {"r²SCAN+rVV10": 4.16, "HSE06-D3(BJ)": 5.48}, "dipole_e_Å": 0.16, "positions_Å": "La14 18.58 9.74 15.98; La16 22.20 16.32 14.21; La20 18.58 18.67 15.98; Cl55 17.50 12.23 15.02; Cl63 20.38 14.20 14.05; Cl73 17.50 16.18 15.02; Cl81 20.50 11.62 16.61; Cl85 20.50 16.79 16.61"}, {"state": "LaCl₃(en)", "formula": "LaC₂H₈N₂Cl₃", "bonded_neighbours_Å": {"La1": "Cl2 2.65, Cl3 2.65, Cl4 2.65, N5 2.66, N8 2.67"}, "bader_charges_e": {"La1": 2.08, "Cl2": -0.74, "Cl3": -0.74, "Cl4": -0.75, "N5": -1.1, "N8": -1.11}, "homo_lumo_gap_eV": {"r²SCAN+rVV10": 5.23, "HSE06-D3(BJ)": 6.21}, "positions_Å": "La1 8.27 10.00 9.52; Cl2 5.89 8.98 8.99; Cl3 8.98 12.34 8.49; Cl4 9.56 9.31 11.73; N5 8.73 9.47 6.95; C6 8.76 8.04 6.61; C7 9.63 7.31 7.61; N8 9.11 7.53 8.96; H9 9.59 9.94 6.67; H10 7.99 9.95 6.45; H11 7.73 7.67 6.68; H12 9.11 7.85 5.59; H13 9.69 6.25 7.35; H14 10.65 7.70 7.57; H15 9.77 7.25 9.68; H16 8.26 7.00 9.11"}, {"state": "LaCl₃", "formula": "LaCl₃", "bonded_neighbours_Å": {"La1": "Cl3 2.58, Cl4 2.58, Cl2 2.58"}, "bader_charges_e": {"La1": 2.07, "Cl4": -0.69}}]}, "run_times": ["r²SCAN+rVV10 relaxation in our DFT code, with the learned potential PET-MAD choosing the steps, 13 runs (92 to 108 atoms): 38 to 188 s each on 16 vCPUs (AMD EPYC, Intel Xeon).", "r²SCAN+rVV10 single point in our DFT code, with a search for lower electronic states, 13 runs (92 to 108 atoms): 76 to 197 s each on 16 vCPUs (AMD EPYC, Intel Xeon).", "search for low forms with the learned potential PET-MAD and D3(BJ), 5 runs (92 to 108 atoms): 737 to 2,035 s each on 16 vCPUs (AMD EPYC, Intel Xeon).", "search for low forms with the learned potential PET-MAD and D3(BJ) (96 atoms): 1,406 s on 32 vCPUs (AMD EPYC).", "rev-vdW-DF2 single point in our DFT code, with a search for lower electronic states, 4 runs (92 to 108 atoms): 58 to 180 s each on 16 vCPUs (AMD EPYC, Intel Xeon).", "RPBE single point in our DFT code, with a search for lower electronic states, 4 runs (92 to 108 atoms): 40 to 143 s each on 16 vCPUs (AMD EPYC).", "HSE06-D3(BJ) single point in our DFT code, with a search for lower electronic states, 3 runs (92 to 96 atoms): 18 to 22 s each on one H200.", "ωB97M-V single point in our DFT code, with a search for lower electronic states, 2 runs (96 to 108 atoms): 46 to 58 s each on one H100.", "HSE06-D3(BJ) single point in our DFT code, with a search for lower electronic states (108 atoms): 21 s on one H100.", "search for a molecule's low forms with the learned potential OrbMol-v2, 3 runs (4 to 16 atoms): 12 to 53 s each on 8 vCPUs (AMD EPYC).", "r²SCAN+rVV10 relaxation of a molecule in our DFT code, with the learned potential OrbMol-v2 choosing the steps, 4 runs (4 to 16 atoms): 17 to 99 s each on 16 vCPUs (AMD EPYC, Intel Xeon).", "r²SCAN+rVV10 single point of a molecule in our DFT code, with a search for lower electronic states, 3 runs (4 to 12 atoms): 38 to 43 s each on 8 vCPUs (AMD EPYC).", "rev-vdW-DF2 single point of a molecule in our DFT code, with a search for lower electronic states, 2 runs (4 to 12 atoms): 26 s each on 8 vCPUs (AMD EPYC).", "RPBE single point of a molecule in our DFT code, with a search for lower electronic states, 2 runs (4 to 12 atoms): 13 to 15 s each on 8 vCPUs (AMD EPYC).", "HSE06-D3(BJ) single point of a molecule in our DFT code, with a search for lower electronic states, 2 runs (4 to 12 atoms): 31 to 32 s each on 8 vCPUs (AMD EPYC).", "ωB97M-V single point of a molecule in our DFT code, with a search for lower electronic states, 2 runs (4 to 12 atoms): 78 to 86 s each on 8 vCPUs (AMD EPYC).", "ωB97M-V single point in our DFT code, with a search for lower electronic states, 2 runs (92 atoms): 45 to 48 s each on one H200.", "r²SCAN+rVV10 single point of a molecule in our DFT code, with a search for lower electronic states (16 atoms): 67 s on 16 vCPUs (Intel Xeon).", "rev-vdW-DF2 single point of a molecule in our DFT code, with a search for lower electronic states (16 atoms): 47 s on 16 vCPUs (Intel Xeon).", "RPBE single point of a molecule in our DFT code, with a search for lower electronic states (16 atoms): 46 s on 16 vCPUs (Intel Xeon).", "HSE06-D3(BJ) single point of a molecule in our DFT code, with a search for lower electronic states (16 atoms): 62 s on 16 vCPUs (Intel Xeon).", "ωB97M-V single point of a molecule in our DFT code, with a search for lower electronic states (16 atoms): 159 s on 16 vCPUs (AMD EPYC).", "r²SCAN+rVV10 single point of the bulk crystal in our DFT code, with a search for lower electronic states (8 atoms): 7 s on 16 vCPUs (AMD EPYC).", "rev-vdW-DF2 single point of the bulk crystal in our DFT code, with a search for lower electronic states (8 atoms): 5 s on 16 vCPUs (AMD EPYC).", "RPBE single point of the bulk crystal in our DFT code, with a search for lower electronic states (8 atoms): 5 s on 16 vCPUs (AMD EPYC).", "HSE06-D3(BJ) single point of the bulk crystal in our DFT code, with a search for lower electronic states (8 atoms): 97 s on 16 vCPUs (AMD EPYC).", "ωB97M-V single point of the bulk crystal in our DFT code, with a search for lower electronic states (8 atoms): 18 s on one H200."]}